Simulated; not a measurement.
{"formula": "Fe5Sn(PO4)6", "space_group": "R3", "property": "orbital make-up of the electronic states", "method": {"name": "r²SCAN+U (U = 2.5 eV on Fe), with Löwdin's projections of the states", "program": "our DFT code", "known_error": "In our tests on eleven compounds of Cr to Ni, VASP's U, which acts on other orbitals than our DFT code's, gave the d states 1 to 9 points more of the valence edge, in one made the lowest empty state another band's, and moved the d states' centre up by up to 0.4 eV and the anion's p down by up to 0.6 in the five where those were compared, while another choice of orbitals often changes a share by 10 to 60% of itself."}, "notes": ["Our DFT code projects the states on free atoms' orbitals, made orthogonal by Löwdin's method, and our own script averages over energy, so counts and shares are approximate.", "A shell's centre is the mean energy of the middle 80% of its filled states, over all its element's atoms, and its marks are the means around their 10% and 90% points. Its count includes its share of the bonds, so a formally empty shell has one too.", "What a shell has below the lowest energy that is counted, as in the 2s bands of N, O and F, is left out, so its count can be short.", "Energies are from the valence-band top, and states are counted down to −12 eV, or −17 for Sn 5s. A shell may have gaps between its marks, so its centre is a mean and needn't be a level. Weight in a distant band can pull a mark far out, and the centre too.", "The U lowers the filled states of the shell that it acts on and raises the empty ones, so these figures depend on its size.", "The shares of the highest filled and the lowest empty state are means over any states that are degenerate with them. Those within 0.3 eV can differ, since a flatter band nearby can outweigh that state.", "The rest of the states lies in shells that aren't named, such as most elements' outer s, or in no orbital, as between the atoms. Most metals' empty p shells aren't projected on, so their neighbours' counts and shares take in part of that weight.", "These states are calculated without spin–orbit coupling, which would split Sn 5p.", "The remaining notes are on the crystal's structure and ground state.", "In our tests on oxides, the gap in r²SCAN with a U missed measured ones by 0.5 eV on average, and was about as often too wide as too narrow.", "r²SCAN+U can choose the wrong magnetic order, or give one to a crystal that really has none."], "caution": "The crystal's structure or ground state is in some doubt; see the notes after the results.", "values": {"filled_shells": {"Fe 3d": {"electrons_per_atom": 5.7, "centre_eV": -6.17, "lower_mark_eV": -8.7, "upper_mark_eV": -2.0}, "Sn 5s": {"electrons_per_atom": 0.6, "centre_eV": -9.63, "lower_mark_eV": -11.0, "upper_mark_eV": -4.8}, "Sn 5p": {"electrons_per_atom": 0.9, "centre_eV": -7.08, "lower_mark_eV": -9.9, "upper_mark_eV": -3.7}, "P 3p": {"electrons_per_atom": 1.0, "centre_eV": -6.25, "lower_mark_eV": -8.3, "upper_mark_eV": -3.5}, "O 2p": {"electrons_per_atom": 5.1, "centre_eV": -4.04, "lower_mark_eV": -8.1, "upper_mark_eV": -1.6}}, "shares_within_0.3_eV_of_the_valence_band_top_percent": {"Fe 3d": 91, "O 2p": 6, "the rest": 2}, "shares_within_0.3_eV_of_the_conduction_band_bottom_percent": {"Fe 3d": 92, "O 2p": 7, "the rest": 1}, "shares_of_the_highest_filled_state_percent": {"Fe 3d": 91, "O 2p": 7, "the rest": 2}, "shares_of_the_lowest_empty_state_percent": {"Fe 3d": 91, "O 2p": 8, "the rest": 1}, "other_spins_edge_below_the_valence_band_top_eV": 1.07, "other_spins_edge_above_the_conduction_band_bottom_eV": 1.03, "top_and_bottom_have_opposite_spins": false}, "structure": {"cell": {"a": 8.611, "c": 20.497}, "sites": [["Fe", "3a", 0, 0, 0], ["Fe", "3a", 0, 0, 0.1395], ["Fe", "3a", 0, 0, 0.3479], ["Fe", "3a", 0, 0, 0.4948], ["Fe", "3a", 0, 0, 0.6421], ["Sn", "3a", 0, 0, 0.8535], ["P", "9b", 0.0055, 0.7081, 0.2438], ["P", "9b", 0.0365, 0.366, 0.4128], ["O", "9b", 0.0026, 0.2053, 0.809], ["O", "9b", 0.0104, 0.8273, 0.9212], ["O", "9b", 0.0157, 0.1768, 0.4225], ["O", "9b", 0.0152, 0.8106, 0.3051], ["O", "9b", 0.1391, 0.6746, 0.8494], ["O", "9b", 0.1453, 0.4647, 0.3534], ["O", "9b", 0.1608, 0.4843, 0.7377], ["O", "9b", 0.172, 0.6836, 0.2342]], "relaxed_in": "r²SCAN+U (U = 2.5 eV on Fe)", "starting_structure": "a calculated one from the Materials Project"}, "ground_state": {"method": "r²SCAN+U", "program": "our DFT code", "energy_above_hull_meV_per_atom": 30, "magnetic_order": "ferrimagnetic"}, "notes_on_the_results": {"notes": ["The remaining notes are on the crystal's structure and ground state.", "The electrons with a U may settle in several states, and this is the lowest that a search found in this cell."]}, "run_times": {"this_property": ["Our DFT code, r²SCAN+U single point with density of states (36 atoms, 4×4×4 k-mesh, 8×8×8 k-mesh for the density of states, spin-polarised): 11 min on 16 vCPUs (AMD EPYC)."]}}